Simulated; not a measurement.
{"formula": "BaMg11Al", "space_group": "C2/m", "property": "electric field gradients and quadrupole couplings", "method": {"name": "r²SCAN", "program": "dft", "known_error": "In our tests on 74 crystals, 83 quadrupole couplings of various elements lay typically 10% from the measured ones, and within 25% four times in five, though small ones can be far off."}, "notes": ["The gradients are for atoms at rest. Vzz is the tensor's principal value of largest size. A coupling is the size of eQVzz/h, for the isotope's tabulated quadrupole moment Q (Stone, IAEA, INDC(NDS)-0833, 2021). A site's number counts its element's sites in the structure's order."], "caution": "Some of these results are doubtful; see the notes after them.", "structure": {"cell": {"a": 5.852, "b": 14.786, "c": 7.937, "beta": 111.15}, "sites": [["Ba", "2a", 0, 0, 0], ["Mg", "2c", 0, 0, 0.5], ["Mg", "4e", 0.25, 0.25, 0], ["Mg", "8j", 0.1073, 0.3907, 0.2259], ["Mg", "8j", 0.1794, 0.1763, 0.3592], ["Al", "2d", 0, 0.5, 0.5]], "relaxed_in": "r²SCAN", "starting_structure": "a calculated one from the Alexandria database"}, "values": {"sites": {"Ba": {"Vzz_1e21_V_per_m2": 2.58, "asymmetry": 0.49, "isotope": "137Ba", "quadrupole_coupling_size_MHz": 14.7, "highest_NQR_line_MHz": 7.65}, "Mg1": {"Vzz_1e21_V_per_m2": -0.37, "asymmetry": 0.27, "isotope": "25Mg", "quadrupole_coupling_size_MHz": 1.79, "highest_NQR_line_MHz": 0.53}, "Mg2": {"Vzz_1e21_V_per_m2": 0.41, "asymmetry": 0.3, "isotope": "25Mg", "quadrupole_coupling_size_MHz": 1.98, "highest_NQR_line_MHz": 0.585}, "Mg3": {"Vzz_1e21_V_per_m2": -0.57, "asymmetry": 0.95, "isotope": "25Mg", "quadrupole_coupling_size_MHz": 2.75, "highest_NQR_line_MHz": 0.733}, "Mg4": {"Vzz_1e21_V_per_m2": 0.34, "asymmetry": 0.57, "isotope": "25Mg", "quadrupole_coupling_size_MHz": 1.64, "highest_NQR_line_MHz": 0.466}, "Al": {"Vzz_1e21_V_per_m2": 0.63, "asymmetry": 0.96, "Vzz_axis": "along b", "isotope": "27Al", "quadrupole_coupling_size_MHz": 2.22, "highest_NQR_line_MHz": 0.591}}}, "ground_state": {"method": "r²SCAN", "program": "dft", "energy_above_hull_meV_per_atom": 11, "magnetic_order": "none"}, "notes_on_the_results": {"notes": ["At Al, a coarser mesh of k-points changes the gradient by 8%.", "By Löwdin's projections, Al's p orbital along the axis of Vzz holds 1.22 electrons, and the two across it 1.18 each on average. These counts move charge from anions to cations, so they compare only between sites with like neighbours, and to about 0.03 electron. In our tests an imbalance of under 0.2 electron followed the gradient poorly.", "At Ba, Mg1, Mg2, Mg3 and Mg4, a coarser mesh of k-points may change the gradient by up to a quarter, or by 0.04 × 10²¹ V/m² where it is small.", "Where the asymmetry is near 1, Vzz's sign and axis say little."]}, "run_times": {"this_property": ["r²SCAN single point with electric field gradients, 2 runs (13 atoms): 13 s (320 k-points) and 19 s (648 k-points) on 16 vCPUs (AMD EPYC).", "r²SCAN single point (13 atoms, 320 k-points): 16 s on 16 vCPUs (AMD EPYC).", "Together these used 13 vCPU-minutes."]}}